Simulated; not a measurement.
{"material": "amorphous SiO₂/largely crystalline HfO₂ with an oxide layer of 50% Eu and 50% Zr", "family": "dipole layers between amorphous silica and largely crystalline hafnia", "design": {"dopant": "Zr", "codopant": "Eu", "share": 50}, "added_cations_1e14_per_cm2": {"Eu": 3.63, "Zr": 3.63}, "method": "Learned potentials made this structure. NEP89 quenched the two films, and PET-MAD relaxed them, and then, with every mass set to 25 u, melted the middle of the stack at 5000 K, held it at 3200 K for 4.5 ps, cooled it to 1400 K in 9 ps and then to 100 K, and relaxed it. r²SCAN in VASP at 420 eV (PAW, Γ point, dipole correction) then relaxed it for up to 12 steps, towards 0.12 eV/Å. Atoms tagged 0 stayed where the potentials put them, and those tagged 2 moved as one body. A threshold shift is the vacuum step of a blank, which is the same stack with a layer of HfO₂, less this stack's. The learned potential is poor for open 4f shells, so it melted Y in place of Eu, and only the DFT relaxation tells the two apart. There Eu is trivalent, with its 4f electrons held in the core, so their levels are left out of the gap. Our DFT code has no PAW file of Eu, Gd or Yb with 4f in the core, so VASP calculated these cells. The undoped ones are our DFT code's.", "check_against_measurements": "This method missed its check: for six elements, differences between mean shifts were 0.32 V off, where 0.25 was allowed and predicting no change gives 0.44. That supports a large change's direction, and not its size. The other quantities are unchecked. No measured shift was compared for Eu. No measured shift was compared for Zr.", "limits": "There is no silicon channel, gate metal or fixed charge, and the layer was put at the interface by hand. The potentials have no explicit long-range electrostatics. PET-MAD's energies favour large dipoles more than r²SCAN's do, so it probably exaggerates differences between layers. The slab's free faces can set its gap. The melt's height is fixed by an assumed volume for each oxide, which the added thickness mostly repeats.", "note": "This is one small glass. Its step scatters from glass to glass by 0.6 to 1.2 V, depending on the layer, so only the mean of many is a prediction. A state's shares are of its weight inside VASP's PAW spheres, and another division would give other shares.", "zero_of_the_shifts": "The blank only adds HfO₂ to HfO₂, which should shift nothing, yet its vacuum step lies 0.26 ± 0.05 V from that of the stack with no layer, for an unknown cause. So the zero of these shifts is unsure by about that much, and those from the blank were mostly more negative than the measured ones.", "threshold_shift_of_all_cells_V": {"mean": -0.274, "standard_error": 0.07, "cells": 127, "mean_from_the_stack_with_no_layer": -0.013}, "r2SCAN": {"vacuum_step_hafnia_less_silica_eV": -0.697, "slab_gap_eV": 3.918, "highest_filled_state_shares": {"O": 0.89, "Si": 0.0, "Hf": 0.03, "Zr": 0.02, "Eu": 0.06}, "lowest_empty_state_shares": {"O": 0.59, "Si": 0.32, "Hf": 0.01, "Zr": 0.07, "Eu": 0.01}, "threshold_shift_V": -0.532, "largest_force_left_eV_per_angstrom": 0.072, "dopants": {"Eu": {"effective_coordination_number": 5.12, "oxygen_bond_angstrom": 2.286, "share_of_its_oxygens_on_Si": 0.29, "share_of_its_oxygens_on_Hf": 0.71}, "Zr": {"effective_coordination_number": 4.8, "oxygen_bond_angstrom": 2.058, "share_of_its_oxygens_on_Si": 0.25, "share_of_its_oxygens_on_Hf": 0.7}}, "Si_O_Si_bridges": 43, "oxygens_on_one_Si": 9, "O_O_bonds": 0}, "structure_from_the_learned_potentials": {"cell_angstrom": [10.5, 10.5, 29.0], "elements": "O Si O O Si Si O O O O O Si O Si O Si O O Si O O O O Si Si O Si O Si O Si O O O Si Si O O Si O O O Si O Si O Si Si Si O O O Si Si O O O Si O O O O O O O Si O O O O O O O O O Hf Hf O O O O O O O O Hf O O O O O O O Hf O O O O O O Hf Hf O O O O Hf O Hf Hf O O O Hf Hf O O O O Hf O O O Hf O Hf O O O Hf Hf Hf O Hf O Hf O Hf Hf Hf Hf O O Hf Zr Eu Zr O Eu O O O Zr Zr O O O Eu O O O Eu O O O O", "tags": "1000001100100110001011011011110010101011100100010011000011100010000010102122111222221221122212122111122111111221111212211121222222222211112211111111111111111111111111", "positions_angstrom": [[8.401, 9.454, 9.451], [5.124, 1.172, 6.051], [5.323, 3.706, 8.389], [8.865, 1.651, 5.754], [7.66, 2.62, 6.272], [10.136, 1.412, 6.724], [3.072, 2.524, 18.389], [3.661, 0.38, 10.18], [8.237, 4.099, 6.02], [4.528, 6.225, 8.395], [0.321, 8.412, 12.073], [8.641, 9.618, 7.88], [7.549, 8.554, 5.029], [3.31, 0.997, 11.616], [1.973, 4.92, 11.845], [0.167, 6.698, 8.415], [8.772, 8.165, 7.178], [3.753, 8.69, 8.856], [2.79, 9.933, 9.211], [9.89, 0.076, 7.602], [0.163, 4.145, 10.037], [4.771, 1.037, 12.329], [0.75, 8.021, 7.618], [9.81, 7.331, 11.398], [0.834, 9.875, 11.566], [2.434, 0.303, 7.914], [7.329, 8.715, 10.419], [8.237, 7.794, 11.413], [3.248, 4.023, 11.335], [3.278, 4.293, 9.733], [5.025, 7.752, 8.439], [9.002, 6.321, 5.21], [6.096, 1.74, 10.095], [10.246, 2.674, 7.752], [8.393, 4.5, 15.248], [6.013, 2.256, 8.586], [7.162, 1.601, 12.528], [3.163, 4.462, 6.991], [9.871, 2.944, 9.336], [2.686, 2.468, 11.532], [6.536, 9.842, 11.258], [3.552, 1.296, 5.67], [1.809, 5.321, 6.689], [10.161, 0.414, 11.784], [9.44, 5.14, 6.238], [1.423, 5.681, 8.242], [2.34, 0.419, 6.305], [0.408, 4.566, 11.66], [8.935, 7.883, 5.57], [7.305, 10.165, 7.156], [1.434, 9.628, 10.057], [10.487, 3.329, 12.577], [4.047, 4.688, 8.383], [1.264, 8.144, 6.069], [5.156, 1.198, 7.688], [0.493, 4.634, 5.969], [6.23, 7.902, 9.538], [6.187, 0.9, 11.475], [5.083, 4.764, 15.447], [9.471, 5.82, 7.716], [0.996, 1.225, 5.899], [10.416, 8.448, 5.166], [9.996, 5.86, 12.028], [2.024, 6.709, 5.823], [6.22, 2.295, 5.56], [6.49, 9.203, 6.108], [7.465, 2.416, 7.877], [5.609, 8.139, 6.963], [10.242, 7.176, 9.849], [2.268, 9.375, 5.782], [4.631, 4.199, 12.09], [5.518, 10.246, 5.373], [4.415, 5.022, 23.921], [5.58, 8.063, 15.45], [6.9, 10.271, 22.154], [8.375, 3.271, 23.54], [9.915, 6.856, 19.812], [5.555, 8.556, 20.234], [7.681, 3.149, 19.258], [1.65, 3.268, 22.155], [4.418, 8.52, 23.918], [6.897, 3.272, 22.158], [9.622, 3.28, 21.953], [4.418, 1.521, 23.918], [2.174, 0.055, 12.381], [5.785, 5.022, 22.448], [4.375, 10.273, 21.961], [7.42, 9.798, 16.631], [5.376, 3.587, 18.033], [1.65, 6.768, 22.157], [1.975, 1.516, 23.968], [9.67, 1.523, 23.907], [7.67, 0.142, 19.184], [0.536, 5.018, 22.44], [9.955, 4.773, 15.42], [7.229, 8.522, 23.969], [1.974, 5.016, 23.97], [10.476, 1.501, 20.115], [0.423, 8.616, 20.35], [5.022, 1.44, 20.237], [9.663, 10.293, 16.128], [0.54, 8.517, 22.437], [4.371, 6.773, 21.962], [8.585, 5.423, 19.334], [8.39, 8.292, 19.889], [1.756, 2.674, 16.284], [4.308, 3.349, 19.742], [3.652, 2.652, 14.542], [6.92, 8.849, 18.633], [0.54, 1.517, 22.437], [7.23, 1.52, 23.968], [3.103, 4.984, 19.842], [9.989, 0.982, 14.461], [9.516, 10.141, 19.816], [3.864, 3.29, 16.441], [1.975, 8.519, 23.968], [2.877, 7.894, 16.66], [6.899, 6.771, 22.158], [1.652, 10.268, 22.152], [4.317, 6.538, 16.27], [9.321, 8.555, 15.179], [5.712, 5.06, 20.258], [9.668, 5.023, 23.914], [9.534, 3.527, 19.86], [9.67, 8.519, 23.909], [8.376, 6.769, 23.541], [4.37, 3.276, 21.963], [9.623, 6.772, 21.952], [7.228, 5.021, 23.971], [3.12, 3.267, 23.547], [8.376, 10.269, 23.538], [5.787, 1.52, 22.446], [9.626, 10.272, 21.952], [3.122, 10.267, 23.544], [10.157, 9.439, 18.036], [6.884, 5.032, 18.365], [2.28, 0.043, 18.923], [4.153, 6.586, 19.885], [3.122, 6.767, 23.547], [5.788, 8.521, 22.446], [4.079, 10.148, 19.796], [3.044, 8.216, 19.497], [0.285, 5.091, 20.435], [1.653, 8.685, 18.022], [7.647, 7.673, 15.629], [1.94, 1.224, 14.634], [9.182, 1.88, 12.834], [7.673, 5.897, 14.786], [5.605, 3.284, 13.78], [0.284, 3.463, 18.354], [7.978, 3.317, 14.193], [5.603, 1.62, 16.093], [5.131, 10.134, 16.014], [1.175, 1.638, 17.949], [8.94, 2.181, 10.289], [7.53, 7.116, 17.548], [3.541, 10.384, 15.08], [0.829, 4.974, 16.964], [7.731, 4.107, 16.735], [5.071, 9.893, 18.05], [2.937, 5.104, 16.676], [7.288, 1.83, 17.598], [1.194, 0.027, 16.46], [9.435, 1.412, 17.335], [0.612, 6.884, 18.171], [5.151, 6.45, 18.073]]}, "structure_after_r2SCAN": {"cell_angstrom": [10.5, 10.5, 29.0], "elements": "O Si O O Si Si O O O O O Si O Si O Si O O Si O O O O Si Si O Si O Si O Si O O O Si Si O O Si O O O Si O Si O Si Si Si O O O Si Si O O O Si O O O O O O O Si O O O O O O O O O Hf Hf O O O O O O O O Hf O O O O O O O Hf O O O O O O Hf Hf O O O O Hf O Hf Hf O O O Hf Hf O O O O Hf O O O Hf O Hf O O O Hf Hf Hf O Hf O Hf O Hf Hf Hf Hf O O Hf Zr Eu Zr O Eu O O O Zr Zr O O O Eu O O O Eu O O O O", "tags": "1000001100100110001011011011110010101011100100010011000011100010000010102122111222221221122212122111122111111221111212211121222222222211112211111111111111111111111111", "positions_angstrom": [[8.394, 9.45, 9.449], [5.124, 1.172, 6.051], [5.323, 3.706, 8.389], [8.865, 1.651, 5.754], [7.66, 2.62, 6.272], [10.136, 1.412, 6.724], [3.08, 2.531, 18.341], [3.665, 0.4, 10.146], [8.237, 4.099, 6.02], [4.528, 6.225, 8.395], [0.32, 8.413, 12.048], [8.641, 9.618, 7.88], [7.549, 8.554, 5.029], [3.312, 0.992, 11.588], [2.0, 4.938, 11.836], [0.167, 6.698, 8.415], [8.772, 8.165, 7.178], [3.753, 8.69, 8.856], [2.795, 9.93, 9.203], [9.89, 0.076, 7.602], [0.201, 4.14, 10.046], [4.769, 1.026, 12.307], [0.75, 8.021, 7.618], [9.809, 7.322, 11.396], [0.836, 9.872, 11.528], [2.434, 0.303, 7.914], [7.325, 8.697, 10.412], [8.234, 7.778, 11.406], [3.253, 4.017, 11.314], [3.252, 4.27, 9.707], [5.025, 7.752, 8.439], [9.002, 6.321, 5.21], [6.104, 1.724, 10.087], [10.246, 2.674, 7.752], [8.419, 4.529, 15.163], [6.013, 2.256, 8.586], [7.178, 1.544, 12.515], [3.163, 4.462, 6.991], [9.895, 2.952, 9.344], [2.684, 2.462, 11.515], [6.506, 9.811, 11.243], [3.552, 1.296, 5.67], [1.809, 5.321, 6.689], [10.188, 0.438, 11.726], [9.44, 5.14, 6.238], [1.423, 5.681, 8.242], [2.34, 0.419, 6.305], [0.438, 4.561, 11.674], [8.935, 7.883, 5.57], [7.305, 10.165, 7.156], [1.438, 9.604, 10.025], [10.547, 3.304, 12.574], [4.047, 4.688, 8.383], [1.264, 8.144, 6.069], [5.156, 1.198, 7.688], [0.493, 4.634, 5.969], [6.236, 7.883, 9.525], [6.186, 0.876, 11.464], [5.087, 4.792, 15.418], [9.471, 5.82, 7.716], [0.996, 1.225, 5.899], [10.416, 8.448, 5.166], [10.011, 5.851, 12.021], [2.024, 6.709, 5.823], [6.22, 2.295, 5.56], [6.49, 9.203, 6.108], [7.465, 2.416, 7.877], [5.609, 8.139, 6.963], [10.228, 7.167, 9.843], [2.268, 9.375, 5.782], [4.649, 4.189, 12.033], [5.518, 10.246, 5.373], [4.402, 5.023, 23.831], [5.569, 8.071, 15.371], [6.887, 10.272, 22.063], [8.362, 3.272, 23.45], [9.901, 6.854, 19.75], [5.565, 8.556, 20.147], [7.672, 3.192, 19.183], [1.637, 3.269, 22.064], [4.405, 8.521, 23.827], [6.884, 3.273, 22.067], [9.609, 3.281, 21.863], [4.405, 1.522, 23.828], [2.191, 0.022, 12.324], [5.772, 5.023, 22.358], [4.362, 10.274, 21.87], [7.425, 9.777, 16.559], [5.378, 3.583, 17.946], [1.637, 6.769, 22.066], [1.962, 1.517, 23.878], [9.657, 1.524, 23.816], [7.679, 0.117, 19.116], [0.524, 5.02, 22.349], [9.979, 4.822, 15.304], [7.216, 8.524, 23.878], [1.962, 5.017, 23.879], [10.468, 1.49, 20.043], [0.412, 8.615, 20.278], [5.035, 1.447, 20.154], [9.669, 10.274, 16.085], [0.527, 8.518, 22.347], [4.358, 6.774, 21.872], [8.649, 5.416, 19.138], [8.391, 8.277, 19.783], [1.758, 2.689, 16.262], [4.32, 3.355, 19.662], [3.618, 2.705, 14.509], [6.922, 8.842, 18.556], [0.527, 1.518, 22.346], [7.218, 1.521, 23.877], [3.138, 5.001, 19.741], [9.945, 0.944, 14.407], [9.507, 10.132, 19.764], [3.833, 3.324, 16.401], [1.962, 8.52, 23.878], [2.884, 7.898, 16.636], [6.886, 6.772, 22.068], [1.64, 10.27, 22.061], [4.315, 6.559, 16.195], [9.335, 8.545, 15.123], [5.727, 5.075, 20.172], [9.655, 5.025, 23.823], [9.527, 3.54, 19.785], [9.657, 8.521, 23.818], [8.363, 6.77, 23.451], [4.357, 3.278, 21.872], [9.61, 6.773, 21.862], [7.215, 5.022, 23.881], [3.108, 3.268, 23.456], [8.363, 10.271, 23.448], [5.774, 1.522, 22.356], [9.613, 10.273, 21.862], [3.109, 10.268, 23.454], [10.19, 9.493, 17.992], [6.892, 5.03, 18.269], [2.316, 0.052, 18.849], [4.179, 6.597, 19.8], [3.109, 6.768, 23.456], [5.775, 8.523, 22.356], [4.099, 10.15, 19.714], [3.07, 8.231, 19.433], [0.272, 5.09, 20.354], [1.667, 8.7, 17.987], [7.641, 7.679, 15.541], [1.908, 1.239, 14.556], [9.183, 1.886, 12.826], [7.671, 5.906, 14.674], [5.645, 3.269, 13.781], [0.267, 3.432, 18.297], [8.053, 3.321, 14.117], [5.614, 1.619, 15.906], [5.125, 10.132, 15.912], [1.161, 1.621, 17.896], [8.92, 2.217, 10.276], [7.518, 7.12, 17.456], [3.544, 10.351, 14.959], [0.818, 5.017, 16.935], [7.735, 4.138, 16.633], [5.1, 9.93, 17.968], [2.957, 5.123, 16.627], [7.254, 1.802, 17.528], [1.189, 0.02, 16.388], [9.436, 1.414, 17.231], [0.604, 6.946, 18.134], [5.158, 6.464, 17.989]]}, "run_times": ["melt and quench of 2 cells with the learned potential PET-MAD, 64 runs (166 atoms): 3,130 to 5,239 s each on 4 vCPUs (AMD EPYC, Intel Xeon).", "r²SCAN relaxation in VASP, 128 runs (166 atoms): 823 to 12,157 s each on 16 vCPUs (AMD EPYC, Intel Xeon).", "HSE06 single point in VASP, 4 runs (166 atoms): 1,653 to 2,322 s each on 16 vCPUs (AMD EPYC, Intel Xeon)."]}